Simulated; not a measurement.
{"material": "amorphous Sc₀.₈Pr₀.₂O₁.₅ on GaN", "family": "amorphous insulators on GaN and silicon carbide", "design": {"channel": "GaN", "host": "Sc", "guest": "Pr", "share": 0.2, "nitrogen": 0}, "what": "one cell of amorphous Sc₀.₈Pr₀.₂O₁.₅", "formula": "Pr8Sc32O60", "method": "Quenched from the melt with the learned potential PET-MAD, which also gave the vibrations, and relaxed with its cell in r²SCAN (our DFT code). The gap with vibrations is from one snapshot, so its difference from the gap at rest is noisy. A gap is at Γ. It passes over one filled level for every 20 anions, and up to as many empty ones that are spread over fewer than ten atoms. Our DFT code is version 0.2.0, and VASP is version 6.6.1, in our patched build r10. PET-MAD gives forces in two ways, as the gradient of its energy and by a quicker direct prediction, which needn't agree with it. This cell was quenched with the gradient, and the glasses in the method's own check against measurements with the direct forces. The optical permittivity is from r²SCAN in VASP.", "check_against_measurements": {"summary": "Barriers for holes were compared with 18 photoemission values from three groups, mostly of simple oxides on GaN. A change of insulator within one group's values was 0.63 eV off, against 1.03 eV for predicting no change, but among the metal oxides alone it was hardly better than predicting no change. Barriers for electrons failed the same check (1.6 eV off, no better than no change), and oxynitrides, the interface's own dipole and the other properties are unchecked.", "properties": {"barrier for holes": {"bar": "missed, with an error in a change of 0.63 eV, where 0.5 was allowed and predicting no change gives 1.03", "least_change_taken_as_resolved": "0.65 eV"}}, "failed": {"barrier for electrons": "an error in a change of 1.63 eV, against a bar of 0.50 and 1.60 for predicting no change"}}, "known_limit": "Against 12 measured cases on GaN and SiC, ten of this method's conduction edges were within about 0.8 eV, as often high as low. MgO's was about 3 eV too low, and that of an oxide of Al and Ti 1.5 eV too high. So a change in the barrier for electrons between insulators was no better than predicting none. Where our DFT code holds a lanthanide's 4f shell in the core, it uses pslibrary's PAW files with an added f projector. That projector was set by agreement with VASP, so a repeat in VASP isn't wholly independent.", "caveats": ["The learned potential treated Pr as La. DFT has Pr with its 4f shell in the core, so the edges leave out any 4f levels.", "By our own rule, a cell is partly crystallised if its cations' strongest Bragg peak is over half a perfect crystal's. Glassy ones have 0.15 to 0.4 of it, and some lie between.", "The hybrid's gaps of these glasses can miss those of real films by about 2 eV either way. Silica's is 9.9 eV against a measured 8.9 (Afanas'ev and Stesmans, 2000), and MgO's barriers on GaN are 2.3 eV for holes and 0.1 for electrons, against a measured 1.2 and 2.8 (Supardan and colleagues, 2019)."], "quench_ps": 13.8, "partly_crystallised": false, "density_g_cm3": 4.443, "optical_permittivity_zz": 4.21, "gap_ev": {"r2scan": 3.943, "hse06": 5.115, "dielectric_dependent_pbe0": 5.753, "dielectric_dependent_pbe0_with_vibrations": 5.24}, "cations": {"Pr": {"anions_around": 7.125, "median_bond_angstrom": 2.457}, "Sc": {"anions_around": 5.875, "median_bond_angstrom": 2.114}}, "largest_force_left_ev_angstrom": 0.057, "structure_from_learned_potential": {"lattice_angstrom": [[11.002, 0.0, 0.0], [0.0, 11.002, 0.0], [0.0, 0.0, 11.002]], "sites_fractional": [["O", 0.7518, 0.2392, 0.9177], ["Sc", 0.8212, 0.1168, 0.7637], ["Sc", 0.9683, 0.3385, 0.6503], ["Sc", 0.5571, 0.0942, 0.8772], ["O", 0.4356, 0.0214, 0.7693], ["O", 0.7287, 0.6359, 0.5566], ["O", 0.2885, 0.1415, 0.5384], ["Sc", 0.3461, 0.8484, 0.4576], ["Pr", 0.6651, 0.3702, 0.5976], ["Sc", 0.9407, 0.6974, 0.9779], ["O", 0.0103, 0.2757, 0.8146], ["O", 0.5055, 0.4733, 0.4569], ["Sc", 0.9828, 0.8879, 0.7667], ["Sc", 0.7698, 0.8521, 0.2456], ["O", 0.8851, 0.9944, 0.2059], ["O", 0.4935, 0.7219, 0.4926], ["O", 0.5614, 0.2108, 0.4882], ["O", 0.686, 0.9967, 0.7703], ["Sc", 0.6292, 0.6002, 0.3998], ["O", 0.0977, 0.7532, 0.8606], ["Sc", 0.8827, 0.4019, 0.9205], ["Pr", 0.1386, 0.6613, 0.6162], ["O", 0.5568, 0.2322, 0.7391], ["O", 0.6283, 0.7322, 0.7747], ["O", 0.9211, 0.0307, 0.9021], ["Sc", 0.7936, 0.6378, 0.741], ["O", 0.7156, 0.4186, 0.3794], ["Sc", 0.3035, 0.1328, 0.3528], ["O", 0.3272, 0.3281, 0.3749], ["Sc", 0.1149, 0.6169, 0.2649], ["O", 0.3564, 0.6937, 0.7269], ["O", 0.7755, 0.6706, 0.3052], ["Sc", 0.8719, 0.7209, 0.4696], ["O", 0.3106, 0.4966, 0.9028], ["O", 0.3075, 0.9463, 0.305], ["O", 0.937, 0.7338, 0.6442], ["O", 0.5138, 0.3983, 0.1825], ["Sc", 0.1924, 0.6267, 0.9868], ["O", 0.804, 0.7749, 0.0775], ["O", 0.5969, 0.8949, 0.2416], ["O", 0.8524, 0.7925, 0.8472], ["Sc", 0.454, 0.1232, 0.6134], ["Sc", 0.4303, 0.5872, 0.598], ["O", 0.4729, 0.9659, 0.5215], ["Sc", 0.3656, 0.5314, 0.3361], ["O", 0.8378, 0.4528, 0.7253], ["Pr", 0.0986, 0.9485, 0.2135], ["O", 0.3348, 0.7333, 0.9778], ["O", 0.9793, 0.2239, 0.0479], ["Pr", 0.2902, 0.8894, 0.8336], ["O", 0.0508, 0.5051, 0.9396], ["O", 0.4695, 0.2416, 0.9782], ["Sc", 0.4542, 0.3593, 0.8182], ["O", 0.1884, 0.0153, 0.0162], ["O", 0.5367, 0.4764, 0.964], ["O", 0.0345, 0.6667, 0.4187], ["O", 0.4388, 0.1595, 0.2333], ["O", 0.5665, 0.7404, 0.0013], ["O", 0.9327, 0.013, 0.642], ["Sc", 0.3207, 0.1337, 0.0733], ["O", 0.8209, 0.2266, 0.612], ["O", 0.4406, 0.9992, 0.0335], ["O", 0.0223, 0.4632, 0.2337], ["O", 0.0701, 0.0144, 0.4103], ["O", 0.5136, 0.6294, 0.2552], ["Sc", 0.6971, 0.8472, 0.9233], ["Sc", 0.5694, 0.0498, 0.1605], ["Sc", 0.3736, 0.4152, 0.0633], ["Sc", 0.5217, 0.3068, 0.3412], ["O", 0.5258, 0.496, 0.7223], ["Pr", 0.6744, 0.5969, 0.1061], ["Sc", 0.8541, 0.3942, 0.2669], ["O", 0.2791, 0.5268, 0.5125], ["Pr", 0.8814, 0.0977, 0.4311], ["O", 0.266, 0.5256, 0.1611], ["Sc", 0.8301, 0.1143, 0.066], ["O", 0.6785, 0.0116, 0.0115], ["O", 0.2148, 0.8701, 0.5845], ["Pr", 0.6306, 0.861, 0.5977], ["Sc", 0.2345, 0.338, 0.5517], ["O", 0.6896, 0.1919, 0.1762], ["Sc", 0.1286, 0.0489, 0.5824], ["O", 0.1884, 0.1524, 0.2166], ["O", 0.814, 0.5757, 0.924], ["O", 0.306, 0.3158, 0.7231], ["O", 0.2779, 0.6992, 0.3316], ["O", 0.0809, 0.7196, 0.1172], ["O", 0.9416, 0.2443, 0.2911], ["Sc", 0.6329, 0.3165, 0.0534], ["O", 0.7952, 0.8842, 0.4338], ["O", 0.1118, 0.4527, 0.6708], ["O", 0.1333, 0.0195, 0.771], ["Sc", 0.1692, 0.391, 0.8392], ["Sc", 0.0848, 0.2967, 0.1723], ["Pr", 0.4145, 0.7955, 0.1646], ["O", 0.0752, 0.2393, 0.5421], ["Sc", 0.0764, 0.1247, 0.9164], ["O", 0.7889, 0.4126, 0.0948], ["O", 0.2235, 0.2868, 0.0094], ["Sc", 0.4781, 0.6384, 0.8664]]}, "structure_after_r2scan": {"lattice_angstrom": [[11.023, -0.099, 0.112], [-0.099, 10.941, -0.279], [0.112, -0.279, 10.937]], "sites_fractional": [["O", 0.7488, 0.2475, 0.916], ["Sc", 0.8371, 0.1255, 0.7703], ["Sc", 0.9643, 0.3471, 0.6443], ["Sc", 0.5647, 0.0934, 0.8678], ["O", 0.4596, 0.0004, 0.7483], ["O", 0.7224, 0.6697, 0.5574], ["O", 0.2799, 0.1379, 0.5428], ["Sc", 0.3472, 0.8399, 0.4505], ["Pr", 0.6637, 0.3661, 0.5943], ["Sc", 0.9387, 0.6889, 0.9759], ["O", 0.0019, 0.2709, 0.8072], ["O", 0.5052, 0.4686, 0.4576], ["Sc", 0.9852, 0.8918, 0.7755], ["Sc", 0.7683, 0.8606, 0.2535], ["O", 0.8911, 0.9958, 0.2112], ["O", 0.484, 0.718, 0.5015], ["O", 0.5591, 0.2069, 0.4826], ["O", 0.7035, 0.9982, 0.775], ["Sc", 0.6295, 0.6027, 0.4067], ["O", 0.1013, 0.7517, 0.8506], ["Sc", 0.8873, 0.3903, 0.9408], ["Pr", 0.1337, 0.66, 0.6164], ["O", 0.5529, 0.2282, 0.7367], ["O", 0.626, 0.7399, 0.7819], ["O", 0.929, 0.0341, 0.9093], ["Sc", 0.7914, 0.6452, 0.7331], ["O", 0.727, 0.4357, 0.3982], ["Sc", 0.2763, 0.1216, 0.3533], ["O", 0.3251, 0.3127, 0.383], ["Sc", 0.1185, 0.6118, 0.2633], ["O", 0.3488, 0.6855, 0.7393], ["O", 0.7726, 0.6804, 0.3078], ["Sc", 0.8743, 0.7366, 0.4696], ["O", 0.3078, 0.4917, 0.9103], ["O", 0.3008, 0.9354, 0.2927], ["O", 0.9383, 0.7423, 0.6445], ["O", 0.4958, 0.3959, 0.1899], ["Sc", 0.19, 0.6373, 0.9615], ["O", 0.8102, 0.7753, 0.0827], ["O", 0.5977, 0.9018, 0.2384], ["O", 0.8567, 0.7898, 0.8545], ["Sc", 0.4504, 0.1212, 0.6035], ["Sc", 0.4246, 0.5812, 0.602], ["O", 0.47, 0.9646, 0.5026], ["Sc", 0.3699, 0.5204, 0.333], ["O", 0.8378, 0.4731, 0.6786], ["Pr", 0.1, 0.9352, 0.1994], ["O", 0.3387, 0.7359, 0.9831], ["O", 0.9754, 0.2491, 0.0423], ["Pr", 0.3013, 0.8909, 0.8373], ["O", 0.0512, 0.5033, 0.9445], ["O", 0.4643, 0.2422, 0.9759], ["Sc", 0.4537, 0.3598, 0.8173], ["O", 0.188, 0.0057, 0.0141], ["O", 0.5347, 0.4783, 0.971], ["O", 0.0401, 0.6824, 0.4157], ["O", 0.4236, 0.1468, 0.2302], ["O", 0.5725, 0.7431, 0.0082], ["O", 0.9527, 0.0154, 0.6457], ["Sc", 0.3199, 0.1284, 0.0716], ["O", 0.8215, 0.2219, 0.614], ["O", 0.4448, 0.9996, 0.0128], ["O", 0.0094, 0.4634, 0.2459], ["O", 0.0941, 0.0175, 0.4064], ["O", 0.5187, 0.628, 0.2586], ["Sc", 0.7036, 0.853, 0.9322], ["Sc", 0.5658, 0.0507, 0.155], ["Sc", 0.3651, 0.4073, 0.063], ["Sc", 0.5081, 0.2904, 0.3372], ["O", 0.5275, 0.4971, 0.724], ["Pr", 0.6784, 0.6042, 0.1099], ["Sc", 0.8449, 0.392, 0.2706], ["O", 0.2747, 0.5268, 0.5076], ["Pr", 0.9044, 0.1027, 0.4358], ["O", 0.2465, 0.4751, 0.1874], ["Sc", 0.8371, 0.1308, 0.0984], ["O", 0.6895, 0.0233, 0.0184], ["O", 0.2215, 0.8612, 0.5866], ["Pr", 0.621, 0.8692, 0.6066], ["Sc", 0.2306, 0.3386, 0.5489], ["O", 0.6723, 0.2053, 0.1868], ["Sc", 0.1376, 0.028, 0.5887], ["O", 0.1767, 0.1541, 0.2093], ["O", 0.8162, 0.5643, 0.9176], ["O", 0.3069, 0.317, 0.7196], ["O", 0.2866, 0.6889, 0.3189], ["O", 0.0884, 0.7141, 0.1134], ["O", 0.9207, 0.2332, 0.2688], ["Sc", 0.6239, 0.3217, 0.0542], ["O", 0.7982, 0.9004, 0.4409], ["O", 0.1147, 0.4547, 0.6792], ["O", 0.1464, 0.0194, 0.7776], ["Sc", 0.1671, 0.3851, 0.8373], ["Sc", 0.0908, 0.3099, 0.1732], ["Pr", 0.42, 0.7903, 0.169], ["O", 0.0661, 0.2592, 0.5159], ["Sc", 0.0833, 0.1292, 0.9211], ["O", 0.7804, 0.417, 0.1022], ["O", 0.2185, 0.2724, 0.9979], ["Sc", 0.4842, 0.6402, 0.872]]}, "run_times": ["r²SCAN and HSE06 on the channel's crystal in our DFT code (4 atoms): 11 s on 16 vCPUs (Intel Xeon).", "melt and quench of the insulator on the channel with PET-MAD, 10 runs (287 atoms): 831 to 2,066 s each on 16 vCPUs (AMD EPYC).", "r²SCAN relaxation of the stack in our DFT code, 10 runs (377 atoms): 395 to 1,135 s each on 16 vCPUs (AMD EPYC, Intel Xeon).", "melt, quench and vibrations of the glass with PET-MAD, on its energy's gradient, 6 runs (100 atoms): 3,071 to 3,277 s each on 4 vCPUs (AMD EPYC).", "r²SCAN relaxation of the glass in our DFT code, 6 runs (100 atoms): 105 to 615 s each on 16 vCPUs (AMD EPYC, Intel Xeon).", "levels of the glass in our DFT code, once with HSE06 and twice with dielectric-dependent PBE0, 6 runs (100 atoms): 379 to 665 s each on 16 vCPUs (Intel Xeon)."]}